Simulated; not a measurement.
{"formula": "Rb3Cu2InF9", "space_group": "C2/m", "property": "Bader charges", "method": {"name": "r²SCAN+U (U = 3 eV on Cu), with Bader's analysis of the density", "program": "our DFT code", "known_error": "In our tests on over 100 crystals, our DFT code's and VASP's mean charges of an element differed by 0.01 e in the median, and by about 0.3 e at most, in perchlorates, where our DFT code's match a calculation with all the electrons."}, "notes": ["A Bader charge is not an oxidation state: in a salt it's usually smaller, and in an alloy it also counts how the atoms share the space.", "Our own script averages the atoms' charges, and gives any maximum of the density on a bond between two like atoms of a non-metal or metalloid to those atoms.", "Electrons between the atoms, as in an electride, count as an atom's unless the density has a maximum there.", "The remaining notes are on the crystal's structure and ground state.", "r²SCAN+U can choose the wrong magnetic order, or give one to a crystal that really has none.", "With a U, an order of the d orbitals can distort a crystal far more than it really does."], "caution": "The crystal's structure or ground state is in some doubt; see the notes after the results.", "values": {"mean_charges_e": {"Rb": 0.9, "Cu": 1.14, "In": 2.15, "F": -0.79}, "mean_basin_volumes_Å3": {"Rb": 23.0, "Cu": 10.3, "In": 10.9, "F": 14.0}}, "structure": {"cell": {"a": 10.157, "b": 6.064, "c": 7.361, "beta": 92.72}, "sites": [["Rb", "2a", 0, 0, 0], ["Rb", "4i", 0.332, 0, 0.3149], ["Cu", "4i", 0.3342, 0, 0.8473], ["In", "2c", 0, 0, 0.5], ["F", "2b", 0, 0.5, 0], ["F", "4e", 0.25, 0.25, 0], ["F", "4i", 0.1737, 0, 0.6652], ["F", "8j", 0.0784, 0.2433, 0.3385]], "relaxed_in": "r²SCAN+U (U = 3 eV on Cu)", "starting_structure": "a calculated one from the Alexandria database"}, "ground_state": {"method": "r²SCAN+U", "program": "our DFT code", "energy_above_hull_meV_per_atom": 39, "magnetic_order": "ferromagnetic", "kind_of_order_is_decided_in_this_method": false}, "notes_on_the_results": {"notes": ["The remaining notes are on the crystal's structure and ground state.", "The crystal's relaxation began in space group P-3m1 with 15 atoms in the primitive cell, and didn't keep that symmetry.", "The lowest calculated mixture of competing phases rests on the fitted energy of Cu, with which that metal's compounds are usually off by 0.1 eV for each of its atoms, and seldom by over 0.3. Alloys and other metal-rich compounds of Cu are left out in r²SCAN+U, and one of them might lower the mixture.", "The magnetic order is undecided, since the lowest states are too close to rank with confidence.", "The crystal comes out as a metal with its U, which suits insulators: a U favours moments, and an order of charges or orbitals that would open a gap can be missed."]}, "run_times": {"this_property": ["Our DFT code, r²SCAN+U single point with Bader charges (15 atoms, 384 k-points, spin-polarised): 79 s on 16 vCPUs (Intel Xeon)."]}}